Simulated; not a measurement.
{"formula": "Nb2S9", "space_group": "P-1", "property": "band gap under pressure", "method": {"name": "r²SCAN+rVV10, from cells of slightly less and more volume with the shape and atoms relaxed, at 0 K", "program": "dft", "known_error": "In our tests of r²SCAN on nine mostly stiff crystals without moments, the gap's dE/d ln V was on average 1.0 eV from the measured one and its dE/dP 7 meV per GPa, though a soft crystal's error per GPa can be many times that."}, "notes": ["Its molecules, chains or layers are only weakly bound to one another, so the modulus, and any slope per GPa, is rough.", "The remaining notes are on the crystal's structure and ground state.", "The gap in r²SCAN+rVV10 is typically 20 to 30% too narrow, by our tests."], "structure": {"cell": {"a": 7.793, "b": 8.143, "c": 7.886, "alpha": 98.66, "beta": 91.12, "gamma": 94.31}, "sites": [["Nb", "2i", 0.0921, 0.1371, 0.1006], ["Nb", "2i", 0.4133, 0.3958, 0.3591], ["S", "2i", 0.0087, 0.5847, 0.7934], ["S", "2i", 0.0323, 0.8592, 0.1928], ["S", "2i", 0.0916, 0.3104, 0.4102], ["S", "2i", 0.1781, 0.0031, 0.8114], ["S", "2i", 0.2301, 0.4304, 0.084], ["S", "2i", 0.3503, 0.6933, 0.4632], ["S", "2i", 0.3978, 0.0927, 0.2061], ["S", "2i", 0.4258, 0.3343, 0.6635], ["S", "2i", 0.4398, 0.7371, 0.8947]], "relaxed_in": "r²SCAN+rVV10", "starting_structure": "a guess, made by putting other elements into another crystal's structure, and relaxing or resizing it with learned potentials"}, "values": {"gap_slope_with_pressure_meV_per_GPa": -102, "gap_slope_with_log_volume_eV": 1.74, "least_direct_gap_slope_with_log_volume_eV": 1.47, "hydrostatic_bulk_modulus_GPa": 17.1}, "ground_state": {"method": "r²SCAN+rVV10", "program": "dft", "energy_above_hull_meV_per_atom": 26, "band_gap_eV": 1.33, "magnetic_order": "none"}, "notes_on_the_results": {"notes": ["With 2% less and more volume (steps of 0.02 in ln V), and the shape and atoms relaxed, the pressure changes by +0.38 and −0.31 GPa, which is a bulk modulus of 17.1 GPa. Each 1% of volume changes a by 0.27%, b by 0.32% and c by 0.49%, and the angles too.", "The r²SCAN+rVV10 gap changes by −36 meV when squeezed and by +34 meV when stretched, so dE/d ln V is 1.74 eV and dE/dP is −101.9 meV per GPa.", "The least direct gap changes by −30 meV when squeezed and by +29 meV when stretched, so its dE/d ln V is 1.47 eV and its dE/dP is −86.1 meV per GPa."]}, "run_times": {"this_property": ["r²SCAN+rVV10 relaxation in a fixed cell, 11 runs (22 atoms, 90 k-points): from 18 s (3 steps) to 58 s (6 steps) on 16 vCPUs (AMD EPYC), summing to 6.7 min.", "r²SCAN+rVV10 single point with band energies, 3 runs (22 atoms, 3×3×3 k-mesh): from 13 s (bands at 48 k-points) to 15 s (bands at 59 k-points) on 16 vCPUs (AMD EPYC), summing to 41 s.", "Together these used 2.0 vCPU-hours."]}}